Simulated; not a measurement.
{"formula": "Ca3Au2Zn", "space_group": "Pnma", "property": "plasma frequency and Fermi velocity", "method": {"name": "r²SCAN", "program": "The DFT code and BoltzTraP2 26.3.1", "known_error": "In our tests on 28 metals, its plasma frequencies missed the measured ones by 13% in the median and were mostly too high, most of all in the magnets Fe and FeSn, at 1.7 and 2.6 times the measured."}, "notes": ["BoltzTraP2 interpolated the bands from 2976 irreducible k-points. The sums over the Fermi surface are at 300 K, without spin–orbit coupling. The plasma frequency is Drude's, unscreened. All electrons are taken to have one mean free path λ, which isn't calculated. Correlations that make electrons heavier are left out."], "structure": {"cell": {"a": 11.908, "b": 4.339, "c": 11.981}, "sites": [["Ca", "4c", 0.0513, 0.25, 0.1226], ["Ca", "4c", 0.2052, 0.25, 0.8056], ["Ca", "4c", 0.3757, 0.25, 0.0637], ["Au", "4c", 0.308, 0.25, 0.4948], ["Au", "4c", 0.4778, 0.25, 0.8151], ["Zn", "4c", 0.128, 0.25, 0.3697]], "relaxed_in": "r²SCAN", "starting_structure": "a calculated one from the Alexandria database"}, "values": {"plasma_frequency_eV": 2.81, "rms_fermi_velocity_1e5_m_per_s": 3.55, "resistivity_times_mean_free_path_1e-16_ohm_m2": 24.7, "lowest_plasma_frequency_eV": 2.11, "highest_plasma_frequency_eV": 3.45, "resistivity_times_mean_free_path_along_best_axis_1e-16_ohm_m2": 17.8, "resistivity_times_mean_free_path_along_worst_axis_1e-16_ohm_m2": 38.2}, "ground_state": {"method": "r²SCAN", "program": "dft", "energy_above_hull_meV_per_atom": 19, "magnetic_order": "none"}, "notes_on_the_results": {"notes": ["The plasma frequency is 3.45 eV along b, 2.72 along a and 2.11 along c, with a root mean square of 2.81. On their own k-mesh, these sums have 0.62 states per eV and atom at the Fermi level.", "The resistivity times λ is 17.8 × 10⁻¹⁶ Ω m² along b, 25.6 along a and 38.2 along c, with a harmonic mean of 24.7."]}, "run_times": {"this_property": ["r²SCAN single point with band energies, 15 runs (24 atoms, 84 k-points): from 53 s (bands at 32 k-points) to 3.7 min (bands at 744 k-points) on 16 vCPUs, summing to 34 min.", "BoltzTraP2, band interpolation and Boltzmann transport, 6 runs (24 atoms, 12 bands): from 3 s (32 irreducible k-points) to 64 s (2,976 irreducible k-points) on 4 vCPUs (AMD EPYC), summing to 87 s.", "Together these used 9.1 vCPU-hours."]}}